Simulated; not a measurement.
{"formula": "RbTi2(PO4)3", "space_group": "R-3c", "property": "the elastic constants, and the bulk, shear and Young's moduli", "method": {"name": "small strains, starting from the crystal as relaxed in PBE", "program": "our DFT code", "run_in": "PBE", "as_run": ["Our DFT code strained the relaxed crystal, in PBE."], "in_general": "The cell is strained slightly along each independent direction, its atoms are relaxed, and the elastic constants are read from the stresses, in the ground state's own method and magnetic order. The moduli are Hill's means for a dense polycrystal at 0 K. They say how a perfect crystal gives at first, and nothing of when it yields or breaks. Our DFT code, VASP or ABINIT gives the forces and stresses, and our own scripts fit the constants to them. Outside our DFT code they also relax the atoms, and they correct VASP's stress for its cutoff."}, "notes": ["Our DFT code strained the relaxed crystal, in PBE."], "structure": {"cell": {"a": 8.44, "c": 23.795}, "sites": [["Rb", "6b", 0, 0, 0], ["Ti", "12c", 0, 0, 0.1509], ["P", "18e", 0.2798, 0, 0.25], ["O", "36f", 0.0312, 0.2006, 0.8985], ["O", "36f", 0.0623, 0.2108, 0.199]], "relaxed_in": "PBE", "starting_structure": "a measured one from the Crystallography Open Database"}, "values": {"bulk_modulus_in_GPa": 115, "shear_modulus_in_GPa": 57, "Young's_modulus_in_GPa": 147}, "notes_on_the_results": {"notes": ["Elastic constants in GPa (atoms relaxed under strains of about 1%, x along a and y in the plane of a and b): C₁₁ = 164, C₁₂ = 66.0, C₁₃ = 95.4, C₃₃ = 214, C₄₄ = 76.1, C₁₄ = −9.2.", "A polycrystal, by Hill's mean: bulk modulus 115 GPa, shear modulus 57.0 GPa, Young's modulus 147 GPa, Poisson's ratio 0.29."]}, "run_times": {"this_calculation": ["Our DFT code, PBE relaxation in a fixed cell for the elastic constants, 5 runs (36 atoms, 50 k-points): from 11 s (6 steps) to 38 s (7 steps) on 16 vCPUs (AMD EPYC), summing to 2.0 min."]}}